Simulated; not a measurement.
{"formula": "Al2SiO5", "space_group": "Pnma", "property": "point defect", "of": {"defect": "interstitial H"}, "method": {"name": "DD-RSH-CAM supercell at one k-point, with the atoms held where r²SCAN left them after a search in PBEsol, and corrected for its size", "program": "VASP 6.6.1, with our DFT code for the band gap and the permittivities, and pydefect 0.10.1 for the correction", "known_error": "Hydrogen's levels were 0.13 eV from measured ones on average in eight semiconductors, though in wide gaps it came out deep where a shallow state is also seen."}, "notes": ["Charges from +1 to −1 were calculated, in a supercell of 64 atoms whose images lie 9.5 Å apart. There, at one mean-value k-point, away from Γ, VASP relaxed eleven defect structures with PBEsol, and then, with r²SCAN, the best at each charge that the defect held. A relaxation stops, often at its first step in the second functional, once it is predicted to gain under 4 meV more in the first or 8 meV in the second, and that gain is counted. One that runs out of steps may have up to 50 meV left. The size correction (after Kumagai and Oba) uses a static permittivity of 6.5 to 7.5 by axis.", "Only its likeliest places were calculated, so a lower one may have been missed. Only the nearest neighbours are listed, so longer bonds may be left out.", "In our tests on nine oxides of Zn, Cd or main-group metals, DD-RSH-CAM's gap was always wider than the measured one, by 0.7 eV on average. So this gap may be too wide, and levels may lie nearer one edge or both than is given.", "The remaining notes are on the crystal's structure and ground state.", "The gap in r²SCAN is typically 20 to 30% too narrow, by our tests."], "caution": "Some of these results are doubtful; see the notes after them.", "structure": {"cell": {"a": 7.68, "b": 5.767, "c": 7.499}, "sites": [["Al", "4a", 0, 0, 0], ["Al", "4c", 0.1549, 0.25, 0.3575], ["Si", "4c", 0.3403, 0.25, 0.8464], ["O", "4c", 0.0017, 0.25, 0.5231], ["O", "4c", 0.0665, 0.25, 0.1431], ["O", "4c", 0.4091, 0.25, 0.6399], ["O", "8d", 0.2227, 0.0143, 0.8742]], "relaxed_in": "r²SCAN", "starting_structure": "a measured one from the Crystallography Open Database"}, "values": {"host_band_gap_eV": 9.55, "stable_charges": [1, -1], "transition_levels": [{"charges": "+1/-1", "above_valence_band_eV": 6.42, "below_conduction_band_eV": 3.13}]}, "ground_state": {"method": "r²SCAN", "program": "our DFT code", "energy_above_hull_meV_per_atom": 0, "magnetic_order": "none"}, "notes_on_the_results": {"notes": ["VASP then ran DD-RSH-CAM on three of the defect's structures and on the perfect cell, with the atoms held. Those are the states that were stable in r²SCAN or might become so, and the hybrid hasn't tested any other charge. The valence-band top is the perfect cell's highest level, moved by r²SCAN's step from its k-point to the true top, and the gap of 9.5 eV is DD-RSH-CAM's by our DFT code. DD-RSH-CAM's share of exact exchange falls from 100% at short range to 36% at long range, which is the inverse of the crystal's electronic permittivity, and is half way between at 0.3 Å.", "As the Fermi level rises through the gap, the defect's charge goes from +1 to −1. (+1/−1) lies 6.42 eV above the valence-band top and 3.13 eV below the conduction-band bottom. It takes more than one electron at once (negative U), and there the charge 0 lies 0.99 eV higher.", "Counting from the valence-band top, the study from r²SCAN's energies, in HSE06's gap of 7.1 eV, has (+1/−1) at 4.52 eV. That puts (+1/−1) 2.55 eV below HSE06's conduction-band bottom.", "At a charge of +1, it has 1 O at 0.99 Å. At a charge of −1, it has 1 Si at 1.59 Å and 1 Al at 1.75 Å.", "Another form of this crystal is 5 meV per atom lower, so this one may be unstable to a distortion that this supercell can't hold."]}, "run_times": {"this_property": ["Our DFT code, r²SCAN DFPT permittivity and Born charges with their ground state (32 atoms, 36 k-points, further k-points of its own for the field's response): 14 s on 16 vCPUs (AMD EPYC).", "Our DFT code, RPA@r²SCAN dielectric matrix at one q-point with its ground state (32 atoms, 2 k-points, 1,386 empty bands, 150 eV screening cutoff): 40 s on 16 vCPUs (AMD EPYC).", "Our DFT code, DD-RSH-CAM single point (32 atoms, 16 k-points): 56 s on 16 vCPUs (AMD EPYC).", "Our DFT code, DD-RSH-CAM's screened stand-in single point with band energies (32 atoms, 16 k-points, bands at 2 k-points): 1.7 min on 16 vCPUs (AMD EPYC).", "Our DFT code, r²SCAN single point (32 atoms, 36 k-points): 11 s on 4 vCPUs (AMD EPYC).", "Our DFT code, HSE06 single point with band energies (32 atoms, 16 k-points, bands at 2 k-points): 62 s on 16 vCPUs (AMD EPYC).", "Our DFT code, r²SCAN single point with band energies (32 atoms, 54 k-points, bands at 4 k-points): 15 s on 4 vCPUs (AMD EPYC).", "Our DFT code, r²SCAN DFPT Γ-point phonons, permittivity and Born charges with their ground state (32 atoms, 36 k-points, further k-points of its own for the field's response): 47 s on 16 vCPUs (AMD EPYC).", "pydefect, finite-size charge corrections, 13 runs: 1 to 2 s each on 4 vCPUs, summing to 24 s.", "Its runs, timed or not, include those on the perfect crystal, and the semilocal search for the defect's structures."]}}